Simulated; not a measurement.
{"step": "CO* → C* + O*", "covered_by": "CO*, 14 in the cell, or 12.5 a nm²", "face": "Mo(110)", "about": "Part of a network of reactions for the thermal atomic layer deposition of Mo on itself. The slab was cut from the crystal at rev-vdW-DF2's lattice (a = 3.149 Å), and is 6.7 Å thick, with its lowest 50% of atoms held. In rev-vdW-DF2's tests of this slab with Cl, CO and an adatom, a finer k-mesh than the energies' moved an energy of adsorption by up to 0.03 eV (1.5%), a wider cell (where the site was the same) by 0.02 eV (0.8%), and more held layers by 0.02 eV (0.9%), where the percentages are of those energies' mean size. ", "method": "Plane-wave PAW DFT in our DFT code. rev-vdW-DF2 made the structures and vibrations, from starts that learned potentials proposed, and r²SCAN+rVV10, optB88-vdW and RPBE are single points on those structures. optB88-vdW is close kin to rev-vdW-DF2, so their agreement shows little. RPBE has no dispersion, so it binds large fragments too weakly, to the slab and to each other. A star marks what is adsorbed. Energies are electronic, with no zero-point energy unless they say so. PET-MAD ran with D3 dispersion. The slab is Mo64, with its lowest 32 atoms held, in a cell of 1.12 nm² by 22.5 Å, with a dipole correction. Its k-mesh is 2×2 shifted for structures and 3×3 for energies, which are extrapolated from a Gaussian smearing of 0.2 eV. Each energy had a search for lower electronic states. rev-vdW-DF2's also tested for a magnet, and the other methods have spin only where it found one. In a bond or a structure the slab's atoms are marked (s) and the layer's (l), and z is from the slab's highest atom under the layer alone. Atoms count as bonded within 1.22 times the sum of their covalent radii plus 0.1 Å, and hollows of different stacking aren't told apart. Wavenumbers are with the slab held still, so by the reduced mass the stretch of a bond to one of its atoms is too low, by up to about half where that atom is much the lighter. The layer is held still too, so the stretch of a heavy atom's bond to one of its light atoms can be several times too low. The layer's copies are spectators, and whatever the equation names is added to them. Every structure has that same count, which stay whole on the slab but are arranged anew, and its energy is taken against the layer alone, as its own search arranged it, which needn't be the lowest way. What is added can squeeze the spectators into the rest of a small cell, which can cost more than on a wide face at this coverage. Only a metal atom that is added, bare or in a complex, may bond to spectators, and not if one of its ligands is their like. Any other bond to one counts as another species, and so as another step. Whether such a layer would form, or last at a process's temperature, isn't tested here. Each reactant and product is at its lowest found, in a cell of its own with the whole layer.", "the_layer_alone_in_rev-vdW-DF2": {"copies_by_their_bonds": {"C to 1 Mo": 6, "C to 2 Mo": 4, "C to 3 Mo": 4}}, "search": "The learned potential PET-MAD began 18 scans and 40 guesses with the bonds half made, tried tops in 64 further arrangements of the spectators, and refined the lowest. DFT tried 3 of its lowest paths, and a lower one may exist. Moves between sites, of the spectators too, are taken to be faster than the step.", "known_errors": ["Against 15 barriers of small molecules on Ru, Rh, Ir and NiAl, derived from measurements (three are those of functionals that match molecular beams, one of them RPBE), the mean absolute error was 0.41 eV (46% of the mean size) in rev-vdW-DF2, 0.50 (55%) in r²SCAN+rVV10, 0.35 (39%) in optB88-vdW and 0.16 (18%) in RPBE. On average rev-vdW-DF2 put the 7 from the gas 0.56 eV (77%) too low, the 5 splittings on the surface 0.29 eV (31%) too low and the 3 recombinations 0.28 eV (22%) too high. In rev-vdW-DF2, 29 differences between them of over 0.2 eV (0.87 on average) were 58% off, and 86% had the right sign. So rev-vdW-DF2 missed our pass mark (0.2 eV and 25%, with differences under 50% off and 85% right in sign). RPBE met it. Trends between faces are barely tested. No measured case had a halogen, a precursor or a large ligand, or was on Mo or a silicide.", "That check is of clean faces. Among spectators only two values were checked, water's binding among O on Ru and CO's barrier to burning among O on Rh (with 0.44 of a layer, against the measured 0.5), and the mean absolute error was 0.18 eV (20% of the mean size) in rev-vdW-DF2, 0.33 (37%) in r²SCAN+rVV10, 0.18 (21%) in optB88-vdW and 0.27 (30%) in RPBE. These are too few for a pass.", "A lower arrangement may exist. A fragment that is no step's reactant has seldom had such a start.", "Of 161 random states and tops on covered faces, a search twice as long from another seed found one lower by over 0.1 eV for 29 (18%), by 1.12 eV at most, and only a higher one for 25. It found one for 1 of the 2 that had none.", "In 14 random cases with no spin in the narrower cells, VASP's r²SCAN+rVV10 gave the saddles' heights over their two ends within 0.008 eV of this program's on average (1.0% of their mean size), and 0.04 eV at worst."], "outcome": "The top is a saddle that was converged on DFT's forces, with a negative curvature along its mode. DFT relaxations from its two sides gave the structures before and after it. Those could stop at 0.05 eV/Å, so either may be a shelf and no true minimum.", "top_above_the_reactants_eV": {"covered": {"rev-vdW-DF2": 1.64, "r²SCAN+rVV10": 1.74, "optB88-vdW": 1.74, "RPBE": 1.91, "range": "0.27 eV, 15% of their mean size (0.10 eV without RPBE)"}, "clean": {"rev-vdW-DF2": 0.83, "r²SCAN+rVV10": 0.9, "optB88-vdW": 0.82, "RPBE": 1.03}}, "top_above_the_free_molecule_eV": {"covered": {"rev-vdW-DF2": 0.5, "r²SCAN+rVV10": 0.18, "optB88-vdW": 0.81, "RPBE": 1.95, "range": "1.77 eV, 206% of their mean size (0.63 eV without RPBE)", "signs": "agree"}, "clean": {"rev-vdW-DF2": -1.14, "r²SCAN+rVV10": -1.26, "optB88-vdW": -1.08, "RPBE": -0.42}}, "top_above_the_products_eV": {"covered": {"rev-vdW-DF2": 2.39, "r²SCAN+rVV10": 2.81, "optB88-vdW": 2.26, "RPBE": 2.15, "range": "0.66 eV, 27% of their mean size (0.55 eV without RPBE)"}, "clean": {"rev-vdW-DF2": 2.56, "r²SCAN+rVV10": 2.78, "optB88-vdW": 2.54, "RPBE": 2.42}}, "reaction_energy_eV": {"covered": {"rev-vdW-DF2": -0.75, "r²SCAN+rVV10": -1.08, "optB88-vdW": -0.53, "RPBE": -0.24, "range": "0.84 eV, 129% of their mean size (0.55 eV without RPBE)", "signs": "agree"}, "clean": {"rev-vdW-DF2": -1.73, "r²SCAN+rVV10": -1.88, "optB88-vdW": -1.71, "RPBE": -1.4}}, "rise_of_the_top_from_the_clean_face_eV": {"rev-vdW-DF2": 1.64, "r²SCAN+rVV10": 1.44, "optB88-vdW": 1.89, "RPBE": 2.37, "range": "0.93 eV, 51% of their mean size (0.45 eV without RPBE)", "signs": "agree"}, "rates": {"about": "By transition-state theory, at kT/h over the highest in free energy of the top and the two sides, with no tunnelling, diffusion or count of equivalent paths. Where two fragments meet, a constant is per site, and is to be multiplied by both coverages. The adsorbate's atoms vibrate harmonically on a rigid slab, with imaginary modes and those under 50 cm⁻¹ raised to that, which understates the entropy of what is loosely bound. They leave out the layer's own vibrations and the entropy of its arrangements.", "°C": [200, 300, 400], "forward": {"rev-vdW-DF2_zero_point_change_to_the_top_eV": -0.06, "rev-vdW-DF2_prefactor_over_the_top_at_300_°C_per_s": "2.4e+12", "log10_rate_constant_per_s": {"rev-vdW-DF2": [-4.4, -1.5, 0.6], "r²SCAN+rVV10": [-5.5, -2.4, -0.2], "optB88-vdW": [-5.5, -2.4, -0.2], "RPBE": [-7.4, -3.9, -1.5], "range": [3.0, 2.4, 2.1], "range_without_RPBE": [1.1, 0.9, 0.8]}}, "backward": {"rev-vdW-DF2_zero_point_change_to_the_top_eV": -0.04, "rev-vdW-DF2_prefactor_over_the_top_at_300_°C_per_s": "9.8e+12", "log10_rate_constant_per_s": {"rev-vdW-DF2": [-12.1, -7.7, -4.5], "r²SCAN+rVV10": [-16.6, -11.4, -7.7], "optB88-vdW": [-10.8, -6.6, -3.6], "RPBE": [-9.6, -5.6, -2.8], "range": [7.0, 5.8, 4.9], "range_without_RPBE": [5.8, 4.8, 4.1]}}, "from_the_gas": {"about": "Of an ideal gas that is trapped at every collision, and then either leaves or takes this step, on 15 sites a nm². It assumes a free way to where the path begins, which may be a ready hole in the layer, so the real chance may be orders of magnitude lower.", "collisions_per_site_and_s_at_10_Pa": [15000.0, 14000.0, 13000.0], "log10_chance_per_collision_if_the_way_in_is_free": {"rev-vdW-DF2": [-9.6, -8.6, -7.8], "r²SCAN+rVV10": [-6.2, -5.7, -5.4], "optB88-vdW": [-12.9, -11.3, -10.1], "RPBE": [-25.0, -21.3, -18.7], "range": [18.8, 15.6, 13.3], "range_without_RPBE": [6.7, 5.6, 4.7]}}}, "in_rev-vdW-DF2": {"apart": {"CO*": "C to 3 Mo", "C*": "C to 5 Mo", "O*": "O to 3 Mo"}, "along_the_path": {"before": {"eV_against_the_top_on_the_structures_mesh": -0.89, "parting_C1–O2_Å": 1.3, "bonded": "C to 4 Mo; O to 2 Mo"}, "top": {"eV_against_the_top_on_the_structures_mesh": 0.0, "parting_C1–O2_Å": 1.82, "bonded": "C to 5 Mo; O to 2 Mo"}, "after": {"eV_against_the_top_on_the_structures_mesh": -0.53, "parting_C1–O2_Å": 2.4, "bonded": "C to 5 Mo; O to 2 Mo"}}, "at_the_top": {"bonds_to_the_slab_Å": {"C1–Mo(s)": [1.97, 1.98, 2.12, 2.21, 2.21], "O2–Mo(s)": [2.03, 2.03]}, "bader_charge_e": -1.82, "bader_charges_e": {"C1": -1.01, "O2": -0.81}, "work_function_eV": {"the_layer_alone": 6.69, "with_it": 6.99}, "wavenumbers_cm-1": "427i 281 338 487 523 810", "to_the_nearest_spectators_Å": ["O2–C(l) 2.69", "C1–C(l) 2.74", "O2–C(l) 2.77"], "structure_Å": "C1 0.00 0.00 -0.03; O2 -1.18 0.01 1.36; Mo(s) -0.04 0.02 -2.24; Mo(s) 1.70 -1.25 -0.14; Mo(s) 1.09 1.63 -0.06; Mo(s) -1.24 -1.55 0.07; Mo(s) -1.81 1.25 -0.11; C(l) -3.77 0.67 1.68; C(l) 1.71 1.09 1.82; C(l) -3.07 -2.00 1.66"}}, "run_times": ["a search for a fragment's layers with the learned potential PET-MAD (104 atoms): 2,762 s on 16 vCPUs (AMD EPYC).", "anneals by molecular dynamics, and relaxations with a learned potential, and not DFT (92 atoms): 118 s on one shared H100.", "relaxations with a learned potential, and not DFT (92 atoms): 1 s on one shared H100.", "rev-vdW-DF2 relaxation of a slab in our DFT code, 5 runs (92 atoms): 68 to 200 s each on 16 vCPUs (AMD EPYC).", "rev-vdW-DF2 single point on a slab in our DFT code, with a search for lower electronic states, 3 runs (92 to 94 atoms): 21 to 371 s each on 16 vCPUs (AMD EPYC).", "a search for a fragment's poses with the learned potential PET-MAD (66 atoms): 71 s on 16 vCPUs (AMD EPYC).", "a search for a step's saddles with the learned potential PET-MAD, 2 runs (66 to 94 atoms): 467 to 867 s each on 16 vCPUs (AMD EPYC).", "a search for a fragment's poses among spectators with the learned potential PET-MAD (94 atoms): 355 s on 16 vCPUs (AMD EPYC).", "rev-vdW-DF2 search for a saddle and its ends in our DFT code, with the learned potential PET-MAD choosing the steps (94 atoms): 947 s on 16 vCPUs (AMD EPYC).", "r²SCAN+rVV10 single point on a slab in our DFT code, with a search for lower electronic states, 2 runs (92 to 94 atoms): 139 to 164 s each on 16 vCPUs (AMD EPYC).", "optB88-vdW single point on a slab in our DFT code, with a search for lower electronic states, 2 runs (92 to 94 atoms): 37 to 147 s each on 16 vCPUs (AMD EPYC, Intel Xeon).", "RPBE single point on a slab in our DFT code, with a search for lower electronic states, 2 runs (92 to 94 atoms): 37 to 48 s each on 16 vCPUs (AMD EPYC).", "rev-vdW-DF2 force constants of an adsorbate by finite differences in our DFT code (94 atoms): 176 s on 16 vCPUs (AMD EPYC)."]}